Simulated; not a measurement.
{"formula": "AgMnBrCl6", "space_group": "C2", "property": "Bader charges", "method": {"name": "r²SCAN+U+rVV10 (U = 1.7 eV on Mn), with Bader's analysis of the density", "program": "our DFT code", "known_error": "In our tests on over 100 crystals, our DFT code's and VASP's mean charges of an element differed by 0.01 e in the median, and by about 0.3 e at most, in perchlorates, where our DFT code's match a calculation with all the electrons."}, "notes": ["Sites are numbered by element in the order of the structure's list, and are given only where an element's atoms differ by 0.05 e or more.", "A Bader charge is not an oxidation state: in a salt it's usually smaller, and in an alloy it also counts how the atoms share the space.", "Our own script averages the atoms' charges, and gives any maximum of the density on a bond between two like atoms of a non-metal or metalloid to those atoms.", "The remaining notes are on the crystal's structure and ground state.", "r²SCAN+U+rVV10 can choose the wrong magnetic order, or give one to a crystal that really has none."], "caution": "The crystal's structure or ground state is in some doubt; see the notes after the results.", "structure": {"cell": {"a": 6.578, "b": 10.619, "c": 7.425, "beta": 90.67}, "sites": [["Ag", "2a", 0, 0, 0], ["Mn", "2a", 0, 0.3269, 0], ["Br", "2b", 0, 0.4907, 0.5], ["Cl", "4c", 0.1283, 0.1652, 0.7999], ["Cl", "4c", 0.1307, 0.4983, 0.8013], ["Cl", "4c", 0.198, 0.8328, 0.8425]], "relaxed_in": "r²SCAN+U+rVV10 (U = 1.7 eV on Mn)", "starting_structure": "a calculated one from the Alexandria database"}, "values": {"mean_charges_e": {"Ag": 0.85, "Mn": 1.59, "Br": 0.22, "Cl": -0.44}, "charges_of_unlike_sites_e": {"Cl1": -0.48, "Cl2": -0.41, "Cl3": -0.44}, "mean_basin_volumes_Å3": {"Ag": 16.7, "Mn": 9.5, "Br": 33.5, "Cl": 28.4}}, "ground_state": {"method": "r²SCAN+U+rVV10", "program": "our DFT code", "energy_above_hull_meV_per_atom": 61, "magnetic_order": "antiferromagnetic"}, "notes_on_the_results": {"notes": ["The basins leave out 11% of the cell, where the density is under 0.001 electrons per bohr³.", "The remaining notes are on the crystal's structure and ground state.", "The crystal has moments on Ag, which has no U, and in our tests on such compounds so narrow a gap in r²SCAN+U+rVV10 was typically a seventh of HSE06's."]}, "run_times": {"this_property": ["Our DFT code, r²SCAN+U+rVV10 single point with Bader charges (18 atoms, 192 k-points, spin-polarised): 39 s on 16 vCPUs (AMD EPYC)."]}}